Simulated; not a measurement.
{"formula": "CaAgAu2", "space_group": "P4/mmm", "property": "electric field gradients and quadrupole couplings", "method": {"name": "r²SCAN", "program": "dft", "known_error": "These runs use's own PAW data, which differ from the ground state's."}, "notes": ["The gradients are for atoms at rest. Vzz is the tensor's principal value of largest size. A coupling is the size of eQVzz/h, for the isotope's tabulated quadrupole moment Q (Stone, IAEA, INDC(NDS)-0833, 2021).", "Spin–orbit coupling is left out, which can move the gradients at and beside Au. In our tests it moved some heavy elements' by next to nothing, and Bi's in Bi₂Se₃ by over half."], "caution": "Some of these results are doubtful; see the notes after them.", "values": {"sites": {"Ca": {"Vzz_1e21_V_per_m2": -0.01}, "Ag": {"Vzz_1e21_V_per_m2": 5.84, "asymmetry": 0.0}, "Au": {"Vzz_1e21_V_per_m2": -6.92, "asymmetry": 0.0, "Vzz_axis": "along c (towards a neighbouring Au)", "isotope": "197Au", "quadrupole_coupling_size_MHz": 91.5, "highest_NQR_line_MHz": 45.8}}}, "structure": {"cell": {"a": 3.589, "c": 6.312}, "sites": [["Ca", "1a", 0, 0, 0], ["Ag", "1b", 0, 0, 0.5], ["Au", "2h", 0.5, 0.5, 0.2738]], "relaxed_in": "r²SCAN", "starting_structure": "a calculated one from the Alexandria database"}, "ground_state": {"method": "r²SCAN", "program": "dft", "energy_above_hull_meV_per_atom": 81, "magnetic_order": "none"}, "notes_on_the_results": {"notes": ["By Löwdin's projections in the DFT code, Au's d orbitals hold 9.74 electrons, and dxy + dx²−y² − (dxz + dyz)/2 − dz² is +0.01, with z along the axis of Vzz. These counts move charge from anions to cations, so they compare only between sites with like neighbours, and to about 0.03 electron. A positive imbalance makes Vzz more positive, but uneven p orbitals, which aren't counted, often outweigh it.", "The gradient at Au is less sure than the known error says. Those of linear gold(I) were 11 to 38% too small, and those of square-planar gold(III) up to 1.9 mm/s off, most of all where the measured one is near zero.", "At Ca and Ag, a coarser mesh of k-points may change the gradient by up to a quarter, or by 0.04 × 10²¹ V/m² where it is small.", "At Ca the asymmetry comes out as 0.00, and 43Ca's coupling and highest NQR line as 0.0072 and 0.0016 MHz. Only Vzz is given as a value, and it shows only that the gradient is near zero, since in a metal so small a one may be mostly the k-mesh's noise."]}, "run_times": {"this_property": ["r²SCAN single point with electric field gradients (4 atoms, 12,288 k-points): 50 s on 4 vCPUs (Intel Xeon).", "r²SCAN single point with electric field gradients on a coarser k-mesh as a check (4 atoms, 4,608 k-points): 34 s on 4 vCPUs (Intel Xeon).", "r²SCAN single point (4 atoms, 2,592 k-points): 34 s on 4 vCPUs (Intel Xeon).", "Together these used 7.9 vCPU-minutes."]}}